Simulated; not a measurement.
{"formula": "AgCl", "space_group": "Fm-3m", "property": "the gap, split-off energies, and Rashba and valley splittings of an insulator", "method": {"name": "a study of the band edges with spin–orbit coupling, starting from the crystal as relaxed in r²SCAN", "program": "dft", "settings": {"functional": "r2SCAN"}, "run_in": "r²SCAN with spin–orbit coupling", "as_run": ["The DFT code calculated the crystal again in r²SCAN with spin–orbit coupling, self-consistently and with no atom moved."], "in_general": "The DFT code finds the band edges self-consistently with spin–orbit coupling, on the ground state's structure. A Rashba or other linear coefficient is half the slope at which the spins' branches part, from where time reversal joins them. In r²SCAN, split-off energies lie typically 5% under the measurements in Carrier and Wei (arXiv:cond-mat/0403409). One giant Rashba splitting matches Sakano's photoemission (arXiv:1205.3005). The gaps are too narrow. The DFT code gives the levels and spins. Our own scripts take their differences and slopes, and take the crystal field out of a split-off energy by Hopfield's model."}, "notes": ["The DFT code calculated the crystal again in r²SCAN with spin–orbit coupling, self-consistently and with no atom moved.", "The crystal has an inversion, which with time reversal keeps every level twofold, so no band's spins are split."], "values": {"band_gap_with_spin–orbit_coupling_in_r²SCAN_in_eV": 1.43, "split-off_energy_of_the_valence_edge_in_r²SCAN_in_eV": null, "spin_splitting_at_the_valence_edge_in_r²SCAN_in_meV": 0, "linear_coefficient_of_the_valence_edge's_spin_splitting_in_r²SCAN_in_eV_Å": 0, "share_of_Rashba's_pattern_in_the_valence_edge's_spins_in_r²SCAN_in_%": 0, "share_of_the_valence_edge's_spins_on_one_axis_in_r²SCAN_in_%": null, "overall_share_of_the_valence_edge's_spins_on_one_axis_in_r²SCAN_in_%": null, "split-off_energy_of_the_conduction_edge_in_r²SCAN_in_eV": null, "spin_splitting_at_the_conduction_edge_in_r²SCAN_in_meV": 0, "linear_coefficient_of_the_conduction_edge's_spin_splitting_in_r²SCAN_in_eV_Å": 0, "share_of_Rashba's_pattern_in_the_conduction_edge's_spins_in_r²SCAN_in_%": 0, "share_of_the_conduction_edge's_spins_on_one_axis_in_r²SCAN_in_%": null, "overall_share_of_the_conduction_edge's_spins_on_one_axis_in_r²SCAN_in_%": null, "valley_splitting_of_the_valence_edge_in_r²SCAN_in_meV": 0}, "structure": {"cell": {"a": 5.545}, "sites": [["Ag", "4a", 0, 0, 0], ["Cl", "4b", 0.5, 0.5, 0.5]], "relaxed_in": "r²SCAN", "starting_structure": "a measured one from the Crystallography Open Database"}, "notes_on_the_results": {"notes": ["Band gap with the coupling: 1.43 eV, indirect, from L to Γ, against 1.48 eV without it.", "Without the coupling, neither edge is a threefold level that lies clear of the other bands, so no split-off energy is given."]}, "run_times": {"this_calculation": ["r²SCAN+SOC single point with band energies (2 atoms, 6×6×6 k-mesh, with a search for the band edges over many further k-points): 54 s on 4 vCPUs (Intel Xeon)."]}}